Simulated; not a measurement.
{"material": "amorphous SiO₂/largely crystalline HfO₂ with an oxide layer of 50% Ga and 50% Sn", "family": "dipole layers between amorphous silica and largely crystalline hafnia", "design": {"dopant": "Sn", "codopant": "Ga", "share": 50}, "added_cations_1e14_per_cm2": {"Ga": 3.63, "Sn": 3.63}, "method": "Learned potentials made this structure. NEP89 quenched the two films, and PET-MAD relaxed them, and then, with every mass set to 25 u, melted the middle of the stack at 5000 K, held it at 3200 K for 4.5 ps, cooled it to 1400 K in 9 ps and then to 100 K, and relaxed it. r²SCAN at 500 eV (PAW, Γ point, dipole correction) then relaxed it for up to 12 steps, towards 0.12 eV/Å. Atoms tagged 0 stayed where the potentials put them, and those tagged 2 moved as one body. The undoped stacks' and crystalline oxides' values were calculated beforehand in the DFT code, with the same PAW files. A threshold shift is the vacuum step of a blank, which is the same stack with a layer of HfO₂, less this stack's.", "check_against_measurements": "This method missed its check: for six elements, differences between mean shifts were 0.32 V off, where 0.25 was allowed and predicting no change gives 0.44. That supports a large change's direction, and not its size. The other quantities are unchecked. No measured shift was compared for Ga. No measured shift was compared for Sn.", "limits": "There is no silicon channel, gate metal or fixed charge, and the layer was put at the interface by hand. The potentials have no explicit long-range electrostatics. PET-MAD's energies favour large dipoles more than r²SCAN's do, so it probably exaggerates differences between layers. The slab's free faces can set its gap. The melt's height is fixed by an assumed volume for each oxide, which the added thickness mostly repeats.", "note": "This is one small glass. Its step scatters from glass to glass by 0.6 to 1.2 V, depending on the layer, so only the mean of many is a prediction. A state's shares are as the DFT code divides it among the atoms, and another division would give other shares.", "zero_of_the_shifts": "The blank only adds HfO₂ to HfO₂, which should shift nothing, yet its vacuum step lies 0.26 ± 0.05 V from that of the stack with no layer, for an unknown cause. So the zero of these shifts is unsure by about that much, and those from the blank were mostly more negative than the measured ones.", "threshold_shift_of_all_cells_V": {"mean": 0.035, "standard_error": 0.071, "cells": 122, "mean_from_the_stack_with_no_layer": 0.296}, "r2SCAN": {"vacuum_step_hafnia_less_silica_eV": -0.741, "slab_gap_eV": 3.133, "highest_filled_state_shares": {"O": 0.95, "Si": 0.0, "Hf": 0.02, "Sn": 0.0, "Ga": 0.02}, "lowest_empty_state_shares": {"O": 0.6, "Si": 0.05, "Hf": 0.05, "Sn": 0.27, "Ga": 0.04}, "threshold_shift_V": -0.286, "largest_force_left_eV_per_angstrom": 0.106, "dopants": {"Ga": {"effective_coordination_number": 4.18, "oxygen_bond_angstrom": 1.867, "share_of_its_oxygens_on_Si": 0.13, "share_of_its_oxygens_on_Hf": 0.73}, "Sn": {"effective_coordination_number": 4.76, "oxygen_bond_angstrom": 2.016, "share_of_its_oxygens_on_Si": 0.41, "share_of_its_oxygens_on_Hf": 0.41}}, "Si_O_Si_bridges": 43, "oxygens_on_one_Si": 9, "O_O_bonds": 0}, "structure_from_the_learned_potentials": {"cell_angstrom": [10.5, 10.5, 29.0], "elements": "O Si O Si O O O O O O Si O Si O O O O Si O Si O O O Si O O Si O O O O Si Si Si O O Si O Si O O O O O O O Si Si Si O Si O Si Si O Si O O O O Si O Si Si O O O O O O Si O O Hf O O O O O O O Hf O O Hf O O Hf Hf Hf Hf O O O O O Hf O O O O O Hf O Hf Hf Hf O Hf O Hf Hf O O O Hf O Hf Hf O O O O Hf O O O O O O Hf O O Hf O O Hf O O Hf Hf O O O O O Sn O Sn O Ga O O Sn Sn O Ga O O Ga O Ga O O O O", "tags": "1000110001011011010110111001100111110001110011100010011110000100000001001121121222111222111222112121122121211221121121122122122221122211211222111111111111111111111111", "positions_angstrom": [[1.038, 3.24, 10.207], [8.499, 0.38, 6.498], [6.005, 5.307, 8.09], [9.253, 5.872, 7.033], [6.266, 2.168, 12.056], [7.018, 3.491, 9.937], [2.183, 1.842, 8.279], [8.112, 10.235, 7.941], [0.698, 2.908, 6.358], [6.001, 9.124, 9.394], [9.8, 2.844, 7.205], [9.035, 5.558, 10.544], [1.01, 1.838, 9.377], [5.594, 0.103, 7.472], [2.743, 3.734, 12.071], [8.792, 1.728, 11.596], [1.512, 9.627, 7.947], [6.217, 8.627, 10.906], [10.091, 1.973, 8.542], [8.907, 7.078, 9.977], [4.421, 4.167, 9.907], [7.318, 10.379, 5.486], [6.92, 1.002, 9.773], [3.881, 4.665, 11.369], [6.318, 9.965, 11.847], [7.854, 5.862, 6.2], [1.434, 7.113, 6.184], [7.896, 9.107, 13.724], [2.862, 8.35, 9.88], [1.994, 0.681, 5.918], [9.397, 4.352, 7.572], [5.398, 0.633, 12.511], [9.873, 1.217, 12.791], [1.171, 3.447, 11.794], [10.403, 10.178, 12.513], [4.936, 7.836, 11.463], [5.011, 2.874, 6.283], [5.503, 6.865, 5.983], [4.252, 7.87, 5.99], [7.484, 7.63, 10.698], [2.462, 8.55, 12.355], [1.268, 0.562, 10.316], [9.069, 6.907, 8.296], [4.816, 9.271, 5.275], [9.936, 8.024, 10.822], [3.123, 6.095, 11.29], [6.4, 3.744, 12.887], [2.5, 8.381, 8.339], [2.096, 2.129, 6.674], [8.59, 2.023, 6.476], [3.332, 7.697, 11.279], [5.71, 4.23, 5.702], [5.738, 3.947, 8.966], [9.132, 5.181, 12.12], [7.878, 4.17, 12.421], [7.418, 2.129, 10.774], [0.073, 4.462, 12.366], [1.685, 7.072, 7.803], [0.053, 6.23, 6.065], [9.991, 10.393, 6.192], [1.025, 9.971, 6.417], [5.209, 4.657, 12.305], [6.66, 10.376, 8.653], [6.28, 5.552, 6.489], [3.852, 8.416, 7.457], [5.303, 1.534, 5.401], [3.381, 3.003, 6.249], [5.571, 2.79, 7.828], [1.128, 8.597, 5.589], [0.813, 2.013, 12.507], [5.718, 0.02, 5.848], [2.946, 6.941, 5.498], [7.929, 6.459, 15.92], [6.341, 1.379, 19.633], [6.355, 9.246, 21.906], [3.152, 8.262, 18.681], [9.781, 10.434, 18.364], [6.353, 3.999, 21.907], [1.058, 5.577, 15.676], [8.106, 3.673, 23.718], [8.105, 8.924, 23.718], [4.603, 5.113, 22.2], [6.228, 5.176, 17.951], [3.061, 0.136, 17.889], [9.673, 1.537, 19.586], [9.854, 9.247, 21.902], [1.112, 1.23, 23.665], [8.104, 10.362, 22.192], [0.917, 3.913, 18.251], [2.919, 1.462, 19.503], [6.074, 6.661, 16.479], [9.857, 1.272, 21.711], [4.606, 1.23, 23.665], [2.851, 4.0, 21.908], [2.775, 8.057, 16.062], [8.044, 0.042, 20.131], [4.606, 10.36, 22.193], [0.036, 7.806, 17.609], [1.102, 3.67, 23.725], [0.799, 10.213, 16.385], [0.1, 8.049, 14.512], [6.354, 6.523, 21.716], [2.854, 7.776, 23.297], [8.206, 5.382, 20.122], [2.854, 2.524, 23.292], [2.69, 6.592, 19.656], [9.855, 2.526, 23.293], [10.144, 2.376, 17.488], [9.556, 0.796, 16.322], [1.1, 8.924, 23.719], [1.104, 5.111, 22.2], [9.867, 6.636, 19.467], [4.543, 0.154, 20.074], [2.857, 1.277, 21.705], [5.148, 2.575, 16.756], [9.924, 6.659, 16.127], [4.6, 3.671, 23.721], [6.527, 6.33, 19.603], [1.29, 9.335, 18.353], [9.857, 3.996, 21.906], [8.097, 1.234, 23.662], [0.906, 2.636, 19.786], [1.11, 6.483, 23.669], [1.103, 10.363, 22.192], [8.514, 9.324, 16.577], [2.859, 6.526, 21.713], [2.853, 9.251, 21.91], [9.854, 6.522, 21.715], [8.106, 6.482, 23.671], [8.145, 7.767, 19.238], [4.473, 3.974, 17.855], [6.352, 1.273, 21.706], [4.606, 8.92, 23.718], [6.355, 7.774, 23.297], [7.491, 0.956, 15.872], [4.759, 2.703, 19.473], [9.855, 7.779, 23.294], [4.555, 5.606, 20.025], [1.327, 0.091, 19.96], [6.352, 2.525, 23.29], [8.106, 5.112, 22.198], [4.604, 6.48, 23.675], [9.581, 1.381, 14.346], [1.001, 7.849, 19.859], [1.054, 5.269, 19.996], [9.024, 6.416, 13.124], [4.666, 9.371, 17.869], [5.498, 0.688, 14.103], [1.677, 9.194, 14.917], [2.328, 0.229, 13.973], [8.089, 9.439, 18.444], [5.656, 8.712, 15.993], [7.967, 2.478, 19.34], [2.098, 0.067, 12.025], [9.446, 8.347, 12.817], [6.314, 3.518, 14.428], [7.171, 9.632, 15.31], [3.991, 0.713, 11.751], [9.952, 5.359, 17.863], [2.673, 6.212, 16.191], [6.377, 10.394, 18.196], [6.084, 1.982, 15.359], [2.641, 5.435, 17.956], [4.412, 5.579, 16.038], [5.715, 7.648, 18.265], [2.671, 2.914, 17.985]]}, "structure_after_r2SCAN": {"cell_angstrom": [10.5, 10.5, 29.0], "elements": "O Si O Si O O O O O O Si O Si O O O O Si O Si O O O Si O O Si O O O O Si Si Si O O Si O Si O O O O O O O Si Si Si O Si O Si Si O Si O O O O Si O Si Si O O O O O O Si O O Hf O O O O O O O Hf O O Hf O O Hf Hf Hf Hf O O O O O Hf O O O O O Hf O Hf Hf Hf O Hf O Hf Hf O O O Hf O Hf Hf O O O O Hf O O O O O O Hf O O Hf O O Hf O O Hf Hf O O O O O Sn O Sn O Ga O O Sn Sn O Ga O O Ga O Ga O O O O", "tags": "1000110001011011010110111001100111110001110011100010011110000100000001001121121222111222111222112121122121211221121121122122122221122211211222111111111111111111111111", "positions_angstrom": [[1.068, 3.248, 10.169], [8.499, 0.38, 6.498], [6.005, 5.307, 8.09], [9.253, 5.872, 7.033], [6.23, 2.14, 12.037], [7.01, 3.504, 9.926], [2.183, 1.842, 8.279], [8.112, 10.235, 7.941], [0.698, 2.908, 6.358], [6.052, 9.086, 9.374], [9.8, 2.844, 7.205], [8.884, 5.508, 10.544], [1.006, 1.84, 9.359], [5.594, 0.103, 7.472], [2.719, 3.721, 12.078], [8.782, 1.727, 11.446], [1.512, 9.627, 7.947], [6.248, 8.642, 10.908], [10.091, 1.973, 8.542], [8.923, 7.022, 9.956], [4.439, 4.165, 9.934], [7.318, 10.379, 5.486], [6.841, 1.02, 9.75], [3.888, 4.633, 11.403], [6.193, 10.002, 11.801], [7.854, 5.862, 6.2], [1.434, 7.113, 6.184], [7.879, 9.055, 13.403], [2.889, 8.321, 9.875], [1.994, 0.681, 5.918], [9.397, 4.352, 7.572], [5.273, 0.666, 12.45], [9.838, 1.16, 12.61], [1.157, 3.428, 11.76], [10.374, 10.132, 12.318], [4.996, 7.768, 11.413], [5.011, 2.874, 6.283], [5.503, 6.865, 5.983], [4.252, 7.87, 5.99], [7.599, 7.738, 10.733], [2.529, 8.544, 12.339], [1.238, 0.535, 10.247], [9.069, 6.907, 8.296], [4.816, 9.271, 5.275], [10.078, 7.84, 10.745], [3.15, 6.073, 11.326], [6.359, 3.643, 12.96], [2.5, 8.381, 8.339], [2.096, 2.129, 6.674], [8.59, 2.023, 6.476], [3.384, 7.667, 11.267], [5.71, 4.23, 5.702], [5.738, 3.947, 8.966], [9.055, 5.098, 12.11], [7.834, 4.072, 12.473], [7.37, 2.135, 10.742], [0.016, 4.413, 12.287], [1.685, 7.072, 7.803], [0.053, 6.23, 6.065], [9.991, 10.393, 6.192], [1.025, 9.971, 6.417], [5.19, 4.596, 12.38], [6.66, 10.376, 8.653], [6.28, 5.552, 6.489], [3.852, 8.416, 7.457], [5.303, 1.534, 5.401], [3.381, 3.003, 6.249], [5.571, 2.79, 7.828], [1.128, 8.597, 5.589], [0.792, 1.973, 12.414], [5.718, 0.02, 5.848], [2.946, 6.941, 5.498], [7.702, 6.187, 15.582], [6.113, 1.19, 19.051], [6.118, 8.927, 21.425], [2.888, 7.986, 18.306], [9.59, 10.126, 17.982], [6.116, 3.68, 21.426], [0.856, 5.261, 15.243], [7.869, 3.354, 23.237], [7.868, 8.606, 23.238], [4.366, 4.794, 21.72], [6.019, 4.928, 17.541], [2.805, -0.149, 17.458], [9.472, 1.262, 19.157], [9.617, 8.928, 21.422], [0.875, 0.912, 23.185], [7.867, 10.043, 21.712], [0.733, 3.627, 17.768], [2.646, 1.21, 19.057], [5.82, 6.393, 16.026], [9.62, 0.954, 21.231], [4.369, 0.912, 23.184], [2.614, 3.681, 21.427], [2.777, 7.659, 15.628], [7.785, -0.219, 19.638], [4.369, 10.042, 21.713], [-0.138, 7.455, 17.187], [0.865, 3.352, 23.245], [0.658, 9.86, 16.023], [0.158, 7.867, 14.191], [6.118, 6.204, 21.235], [2.617, 7.458, 22.816], [7.983, 5.084, 19.64], [2.617, 2.205, 22.812], [2.409, 6.304, 19.207], [9.618, 2.208, 22.813], [9.972, 2.054, 17.11], [9.443, 0.465, 15.959], [0.863, 8.605, 23.239], [0.867, 4.793, 21.719], [9.632, 6.297, 18.984], [4.353, -0.222, 19.532], [2.62, 0.958, 21.224], [5.367, 2.175, 17.036], [9.719, 6.388, 15.649], [4.363, 3.352, 23.24], [6.339, 6.081, 19.15], [1.038, 9.028, 17.972], [9.62, 3.677, 21.426], [7.86, 0.915, 23.182], [0.759, 2.342, 19.324], [0.874, 6.165, 23.188], [0.866, 10.044, 21.711], [8.41, 8.952, 16.196], [2.622, 6.208, 21.232], [2.616, 8.932, 21.43], [9.617, 6.204, 21.235], [7.869, 6.164, 23.19], [7.924, 7.471, 18.802], [4.285, 3.774, 17.747], [6.116, 0.955, 21.226], [4.369, 8.602, 23.238], [6.118, 7.456, 22.817], [7.411, 0.636, 15.574], [4.397, 2.428, 19.314], [9.618, 7.46, 22.814], [4.307, 5.209, 19.5], [1.079, -0.197, 19.546], [6.115, 2.207, 22.81], [7.869, 4.794, 21.717], [4.368, 6.161, 23.194], [9.471, 1.336, 14.127], [0.739, 7.529, 19.46], [0.808, 4.95, 19.517], [8.977, 6.33, 13.12], [4.437, 9.139, 17.695], [5.233, 0.708, 14.031], [1.766, 8.956, 14.625], [2.247, 0.175, 13.894], [7.885, 9.149, 18.028], [5.537, 8.375, 15.498], [7.779, 2.237, 18.975], [2.07, 0.076, 11.954], [9.456, 8.266, 12.631], [6.249, 3.34, 14.488], [7.039, 9.315, 15.012], [3.911, 0.786, 11.615], [9.747, 5.027, 17.373], [2.501, 5.83, 15.722], [6.199, 10.085, 17.703], [6.012, 1.765, 15.394], [2.434, 5.143, 17.53], [4.222, 5.186, 15.624], [5.436, 7.381, 17.847], [2.533, 2.647, 17.508]]}, "run_times": ["melt and quench of 2 cells with the learned potential PET-MAD, 64 runs (166 atoms): 2,485 to 5,979 s each on 4 vCPUs (AMD EPYC, Intel Xeon).", "r²SCAN relaxation, 128 runs (166 atoms): 150 to 1,558 s each on 16 vCPUs (AMD EPYC, Intel Xeon).", "HSE06 single point, 4 runs (166 atoms): 434 to 637 s each on 16 vCPUs (AMD EPYC)."]}